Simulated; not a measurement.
{"subject": "Diffusion of one Rh adatom at an A step (with a square microfacet), with Ge in every second site of its edge, of Rh(111)", "series": ["Rh adatoms at an A step (with a square microfacet) of Rh(111), with a solute in its edge, in which the solute changes"], "substrate": "The cell has Rh₇₈Ge₂ and one adatom, in 10.69 × 11.02 Å at 90°, and is 24.1 Å high. It was cut from the fcc crystal (a = 3.780 Å in PBEsol), with close-packed rows along x, and its lowest 40 atoms are held. The slab is the vicinal (3 2 2) face, whose straight steps have no kinks and lie only four or five rows apart. The added element's arrangement is a chosen model, and wasn't compared with others, such as mixed, clustered or misfitted ones. The clean slab was relaxed in each semilocal method, also from one random shake, which found nothing lower by over 0.02 eV. No other reconstruction was tried, whatever the real face does.", "method": {"PBEsol": "Plane-wave PAW in the DFT code, with a cutoff of 420 eV (the middle of a smooth one), 3 × 3 k-points centred on Γ, Gaussian smearing of 0.15 eV extrapolated to zero, and a dipole correction. Sites and saddles were run without spin, unless a test of each found a lower magnetic state. Each site and saddle is converged to 0.03 eV/Å on DFT's own forces, and each saddle's DFT curvature along its path is negative or nearly zero, unless a doubt says otherwise. Forces had an SCF tolerance of 1e-6 eV an atom, which is looser than the default. Each energy had the default, and the program's search for lower electronic states. In a magnetic slab that search keeps the order of the slab's moments.", "r²SCAN+rVV10": "Converged in the same way at its own lattice constant (+0.2%), with a cutoff of 450 eV. Its points began at PBEsol's, and it had no search of its own for other sites or paths.", "RPBE": "Converged in the same way at its own lattice constant (+1.9%), with a cutoff of 420 eV. Its points began at PBEsol's, and it had no search of its own for other sites or paths.", "search": "The learned potential PET-MAD-S v1.6.0, corrected to this case's 54 PBEsol points, proposed the structures. From 22 unlike places it found 8 sites and traced 6 paths between sites, and 5 exchanges with one surface atom, of which DFT followed the lowest if it came within about 0.6 eV of the hops. Every energy here is DFT's, but which sites a saddle joins, and the stability of each point in other directions, rest on that corrected potential.", "left_out": "The energies have no zero-point or thermal part, and no spin–orbit coupling. The cell is neutral, and the surface has no defects but those named."}, "known_errors": ["Against 5 measured barriers along steps, r²SCAN+rVV10's median error is 35% (0.27 eV), and against 10 measured Ehrlich–Schwoebel barriers it is 0.15 eV (120% of their mean size), with 0.68 eV the worst. PBEsol's are 39% and 136%, and RPBE's 30% and 98%. Always guessing the median measured value would err by 18% and 0.05 eV (44%), so both miss our marks. It was noticed afterwards that one measured descent probably counts from a trap at the step's brink. Counted so, r²SCAN+rVV10's median error falls to 0.10 eV (85%), which still misses. Real steps have kinks, at which descent can be easier. On flat faces, mostly of metals, r²SCAN+rVV10's barriers have a median error of 26% against 87 measurements, which misses our mark of 20%.", "Against 26 measured adsorption energies of metal atoms, nearly all on metals, r²SCAN+rVV10's median error is 26% (0.53 eV; always guessing the measured median gives 15%), and it binds too strongly in 21. That misses our mark of 10%.", "A harder search from other starts, begun on another potential, was made for 7 random cases of this sort (1 slower one had not ended, and may do worse). It changed none of 27 barriers by over 0.03 eV, and 1 more had a value in only one of the searches. Rearranged structures are only met by chance, and it met one over 0.1 eV below the usual search's lowest in none of those cases.", "In 4 random cases at steps, one more layer with a finer k-mesh and more vacuum changed barriers by a mean of 0.02 eV (4% of their mean size) and at most 0.05 eV, and adsorption energies by a mean of 0.01 eV (1% or less of their mean size) and at most 0.01 eV. It changed one case's Ehrlich–Schwoebel barriers by more, from +0.09 to -0.06 eV by a hop, and from -0.07 to -0.16 by exchange. Wider terraces weren't tried. "], "meanings": "An adsorption energy is from the clean slab and the free atom, and is negative where the atom binds. The terrace's hop runs along the step, between the first and second rows behind the edge's own. A barrier for descending counts from the lowest site at the brink, or from the terrace's if the brink has none. An Ehrlich–Schwoebel barrier is the descent's saddle less that of the terrace's hop. In an exchange the adatom takes the place of an atom of the edge, and pushes it out to the step's foot. Exchange on the terrace and along the foot isn't covered, though on some (100) faces it is the terrace's easier move.", "doubts": ["Some of these results are doubtful; see the notes after them."], "energies_eV": {"barrier for hopping on the terrace": {"PBEsol": 0.151, "r²SCAN+rVV10": 0.12, "RPBE": 0.14}, "barrier for hopping along the step's foot": {"PBEsol": 0.754, "r²SCAN+rVV10": 0.714, "RPBE": 0.671}, "barrier for descending by a hop": {"PBEsol": 0.768, "r²SCAN+rVV10": 0.706, "RPBE": 0.623}, "Ehrlich–Schwoebel barrier, by a hop": {"PBEsol": 0.358, "r²SCAN+rVV10": 0.357, "RPBE": 0.215}, "barrier for descending by exchange": {"PBEsol": 0.068, "r²SCAN+rVV10": 0.055, "RPBE": 0.06}, "Ehrlich–Schwoebel barrier, by exchange": {"PBEsol": -0.343, "r²SCAN+rVV10": -0.294, "RPBE": -0.349}, "energy at the step's foot, from the terrace": {"PBEsol": -1.311, "r²SCAN+rVV10": -1.232, "RPBE": -1.053}, "adsorption energy at the step's foot": {"PBEsol": -6.191, "r²SCAN+rVV10": -5.345, "RPBE": -4.648}, "adsorption energy in the rearranged structure": {"PBEsol": -6.802}}, "agreement_between_methods": ["The barrier for hopping along the step's foot spans 0.083 eV among these 3 methods, or 12% of their mean size.", "The adsorption energy at the step's foot spans 1.543 eV among these 3 methods, or 29% of their mean size.", "Of descent by a hop and descent by exchange, descent by exchange is lower in PBEsol, r²SCAN+rVV10 and RPBE.", "They agree on the sign of each energy that more than one of them gives."], "rates_per_second": {"about": "At 25, 100, 250 and 400 °C, for crossing one copy of that saddle from the site that its barrier counts from, by transition-state theory with no tunnelling or recrossing. Every method takes PBEsol's prefactors, which treat the adatom alone, on a held slab, as a quantum harmonic oscillator. The prefactors haven't been checked against measurements, and an error of 0.1 eV in a barrier changes a rate 49-fold at 25 °C and 5.6-fold at 400 °C.", "hopping on the terrace": {"prefactor": "1.9e12, 1.9e12, 1.9e12, 1.9e12 (from vibrations of 2.4, 2.6 and 6.0 THz at the site, and 3.5 and 5.9 THz across the saddle)", "note": "The barrier is under 3 kT from 250 °C in r²SCAN+rVV10, and from 400 °C in PBEsol and RPBE. The motion is then no longer by separate hops, and the rate is only a scale.", "PBEsol": "5.2e9, 1.7e10, 6.5e10, 1.4e11", "r²SCAN+rVV10": "1.7e10, 4.4e10, 1.3e11, 2.3e11", "RPBE": "8.0e9, 2.4e10, 8.3e10, 1.7e11", "fastest_over_slowest": "3.3, 2.6, 2, 1.7"}, "hopping along the step's foot": {"prefactor": "4.0e12, 4.0e12, 4.0e12, 4.0e12 (from vibrations of 3.4, 3.9 and 5.5 THz at the site, and 3.2 and 5.8 THz across the saddle)", "PBEsol": "7.3e-1, 2.6e2, 2.2e5, 9.1e6", "r²SCAN+rVV10": "3.5e0, 9.1e2, 5.3e5, 1.8e7", "RPBE": "1.8e1, 3.5e3, 1.4e6, 3.8e7", "fastest_over_slowest": "25, 13, 6.3, 4.2"}, "descending by a hop": {"prefactor": "3.2e12, 3.2e12, 3.2e12, 3.2e12 (from vibrations of 3.8, 4.4 and 5.2 THz at the site, and 4.7 and 5.9 THz across the saddle)", "PBEsol": "3.3e-1, 1.4e2, 1.3e5, 5.7e6", "r²SCAN+rVV10": "3.7e0, 9.3e2, 5.0e5, 1.6e7", "RPBE": "9.4e1, 1.2e4, 3.2e6, 6.9e7", "fastest_over_slowest": "2.8e2, 91, 25, 12"}, "descending by exchange": {"prefactor": "1.9e12, 1.9e12, 1.9e12, 1.9e12 (assumed to be that for hopping on the terrace, so these rates may be tenfold off or more)", "note": "The barrier is under 3 kT from 25 °C in PBEsol, r²SCAN+rVV10 and RPBE. The motion is then no longer by separate hops, and the rate is only a scale.", "PBEsol": "1.3e11, 2.2e11, 4.1e11, 5.7e11", "r²SCAN+rVV10": "2.2e11, 3.3e11, 5.5e11, 7.2e11", "RPBE": "1.8e11, 2.9e11, 4.9e11, 6.6e11", "fastest_over_slowest": "1.7, 1.5, 1.3, 1.3"}}, "sites_and_saddles_in_PBEsol": {"terrace site": {"nearest_neighbours_A": "2 Rh at 2.45, 1 Rh at 2.48", "distance_beyond_the_edge's_row_A": -3.85, "height_over_the_edge's_row_A": 1.97, "most_displaced_atom_of_the_slab": "Rh, by 0.06 Å", "adatom's_Bader_charge_e": 0.01, "adatom's_Hirshfeld_moment_muB": 0.0, "change_in_the_work_function_eV": -0.34, "atoms_around_the_adatom_A": "Rh 0.00 0.00 0.00; Rh -1.37 0.35 -2.00; Rh 1.36 0.37 -2.01; Rh -0.01 -1.93 -1.56; Rh 0.00 2.60 -2.50; Rh 2.66 -1.91 -1.59; Rh -2.70 -1.90 -1.59"}, "saddle on the terrace": {"energy_over_the_terrace_site_eV": 0.151, "nearest_neighbours_A": "1 Rh at 2.38, 1 Rh at 2.40", "distance_beyond_the_edge's_row_A": -3.47, "height_over_the_edge's_row_A": 1.94, "most_displaced_atom_of_the_slab": "Rh, by 0.12 Å", "adatom's_Bader_charge_e": 0.0, "adatom's_Hirshfeld_moment_muB": 0.0, "change_in_the_work_function_eV": -0.33, "adatom's_rough_share_of_the_motion_along_the_path": 0.95, "atoms_around_the_adatom_A": "Rh 0.00 0.00 0.00; Rh -0.70 0.81 -2.12; Rh 0.73 -1.61 -1.62; Rh 1.96 0.71 -2.02; Rh -1.96 -1.48 -1.58; Rh 0.68 3.00 -2.55; Rh -3.35 0.73 -2.09; Rh 3.36 -1.53 -1.64; Ge -0.70 -3.78 -1.25; Rh -0.68 -1.23 -3.91"}, "site at the brink": {"energy_over_the_terrace_site_eV": -0.26, "nearest_neighbours_A": "1 Ge at 2.35, 2 Rh at 2.39", "distance_beyond_the_edge's_row_A": -0.47, "height_over_the_edge's_row_A": 1.38, "most_displaced_atom_of_the_slab": "Rh, by 0.75 Å", "adatom's_Bader_charge_e": -0.14, "adatom's_Hirshfeld_moment_muB": 0.0, "change_in_the_work_function_eV": -0.21, "atoms_around_the_adatom_A": "Rh 0.00 0.00 0.00; Ge -1.75 -0.88 -1.29; Rh 1.67 -1.18 -1.24; Rh -0.27 1.65 -1.72; Rh 2.39 1.45 -1.69; Rh -0.24 -0.46 -3.40; Rh -2.95 1.54 -1.70"}, "saddle of the descent by a hop": {"energy_over_the_terrace_site_eV": 0.508, "nearest_neighbours_A": "1 Ge at 2.27, 1 Rh at 2.33", "distance_beyond_the_edge's_row_A": 0.83, "height_over_the_edge's_row_A": 1.45, "most_displaced_atom_of_the_slab": "Ge, by 0.28 Å", "adatom's_Bader_charge_e": -0.11, "adatom's_Hirshfeld_moment_muB": 0.0, "change_in_the_work_function_eV": -0.31, "adatom's_rough_share_of_the_motion_along_the_path": 0.92, "atoms_around_the_adatom_A": "Rh 0.00 0.00 0.00; Ge 1.48 0.57 -1.62; Rh -1.65 0.50 -1.57; Rh -0.14 2.72 -1.98; Rh 1.19 -1.48 -3.25; Rh -0.15 0.77 -3.76; Rh -1.48 -1.49 -3.29"}, "saddle of the descent by exchange": {"energy_over_the_terrace_site_eV": -0.192, "nearest_neighbours_A": "1 Ge at 2.32, 1 Rh at 2.42, 1 Rh at 2.43", "distance_beyond_the_edge's_row_A": -0.52, "height_over_the_edge's_row_A": 1.53, "most_displaced_atom_of_the_slab": "Ge, by 0.44 Å", "adatom's_Bader_charge_e": -0.16, "adatom's_Hirshfeld_moment_muB": 0.0, "change_in_the_work_function_eV": -0.27, "adatom's_rough_share_of_the_motion_along_the_path": 0.42, "atoms_around_the_adatom_A": "Rh 0.00 0.00 0.00; Ge -1.48 -1.09 -1.41; Rh 0.16 1.55 -1.85; Rh 1.75 -0.99 -1.36; Rh -2.52 1.44 -1.82; Rh 0.17 -0.54 -3.54; Rh 2.82 1.44 -1.83"}, "site at the step's foot": {"energy_over_the_terrace_site_eV": -1.311, "nearest_neighbours_A": "1 Ge at 2.47, 1 Rh at 2.48, 1 Rh at 2.54, 1 Rh at 2.56, 1 Rh at 2.76", "distance_beyond_the_edge's_row_A": 2.08, "height_over_the_edge's_row_A": -0.03, "most_displaced_atom_of_the_slab": "Ge, by 0.10 Å", "adatom's_Bader_charge_e": -0.08, "adatom's_Hirshfeld_moment_muB": 0.0, "change_in_the_work_function_eV": -0.1, "atoms_around_the_adatom_A": "Rh 0.00 0.00 0.00; Ge 1.28 2.08 -0.34; Rh 1.24 0.03 -2.15; Rh -1.50 2.02 -0.38; Rh -1.47 0.02 -2.10; Rh -0.12 -2.20 -1.66; Rh -0.12 2.31 -2.61; Rh 2.56 -2.23 -1.71; Rh -2.79 -2.23 -1.71"}, "saddle along the step's foot": {"energy_over_the_terrace_site_eV": -0.557, "nearest_neighbours_A": "1 Rh at 2.40, 1 Rh at 2.52, 1 Rh at 2.66, 1 Rh at 2.70", "distance_beyond_the_edge's_row_A": 2.8, "height_over_the_edge's_row_A": -0.17, "most_displaced_atom_of_the_slab": "Rh, by 0.15 Å", "adatom's_Bader_charge_e": 0.0, "adatom's_Hirshfeld_moment_muB": 0.0, "change_in_the_work_function_eV": -0.14, "adatom's_rough_share_of_the_motion_along_the_path": 0.93, "atoms_around_the_adatom_A": "Rh 0.00 0.00 0.00; Rh 0.26 0.79 -2.25; Rh -1.11 -1.51 -1.69; Rh 0.24 2.62 -0.39; Rh 1.55 -1.47 -1.65; Rh -2.42 0.78 -2.01; Rh 2.93 0.78 -2.06; Ge -2.43 2.82 -0.41; Rh 0.25 -3.76 -1.25; Ge 2.92 2.82 -0.42; Rh -1.09 3.05 -2.63; Rh 0.25 -1.16 -4.01"}, "rearranged structure": {"energy_over_the_terrace_site_eV": -1.922, "nearest_neighbours_A": "1 Ge at 2.55, 1 Rh at 2.60, 1 Rh at 2.62, 1 Rh at 2.63, 1 Rh at 2.64, 1 Rh at 2.65, 1 Rh at 2.67, 1 Rh at 2.70", "distance_beyond_the_edge's_row_A": -0.0, "height_over_the_edge's_row_A": -0.01, "most_displaced_atom_of_the_slab": "Ge, by 2.59 Å, with its neighbours 2 Rh at 2.46, 2 Rh at 2.55, 1 Rh at 2.59 Å", "adatom's_Bader_charge_e": -0.11, "adatom's_Hirshfeld_moment_muB": 0.0, "change_in_the_work_function_eV": 0.04, "atoms_around_the_adatom_A": "Rh 0.00 0.00 0.00; Ge -1.34 -2.15 0.31; Rh 1.34 0.26 -2.22; Rh -1.36 0.27 -2.22; Rh -1.36 2.22 -0.42; Rh 1.34 2.24 -0.42; Rh 0.03 -2.00 -1.73; Rh 2.67 0.01 -0.01; Rh -2.70 -0.02 0.03; Rh -0.01 2.56 -2.68; Rh 2.66 -2.02 -1.70; Rh -2.72 -2.01 -1.73"}}, "clean_surface": {"work_function_eV": {"PBEsol": 5.04, "r²SCAN+rVV10": 5.01, "RPBE": 4.75}, "largest_Hirshfeld_moment_of_an_atom_muB": {"PBEsol": 0.0, "r²SCAN+rVV10": 0.74, "RPBE": 0.0}}, "free_atom": {"moment_muB": {"PBEsol": 3.0, "r²SCAN+rVV10": 3.0, "RPBE": 3.0}}, "notes_on_the_results": {"doubts": ["The search met a structure in which the atom has gone beneath the surface, or displaced or reacted with its atoms, and which is 0.61 eV lower in PBEsol. So any barriers are those of a metastable adatom. In PBEsol that structure is the exchange's end.", "The clean slab is magnetic in r²SCAN+rVV10 (up to 0.74 μB on an atom), but not in PBEsol and RPBE. That magnetism may be an error of the functional, which its values then carry."]}, "run_times": ["r²SCAN+rVV10 relaxation of a bulk metal in the DFT code (1 atoms): 9 s on 8 vCPUs (AMD EPYC).", "r²SCAN+rVV10 relaxation of a clean slab (80 atoms): 3,511 s on 16 vCPUs (AMD EPYC).", "PBEsol relaxation of a bulk metal in the DFT code (1 atoms): 8 s on 8 vCPUs (AMD EPYC).", "PBEsol relaxation of a clean slab, 2 runs (80 atoms): 143 to 501 s each on 16 vCPUs (Intel Xeon).", "search for sites and paths on the learned potential PET-MAD-S v1.6.0 (81 atoms): 811 s on 8 vCPUs (AMD EPYC).", "PBEsol single points that steer the search in the DFT code, 9 runs (81 atoms): 152 to 400 s each on 16 vCPUs (AMD EPYC, Intel Xeon).", "search for sites and paths on the learned potential PET-MAD-S v1.6.0, corrected to the DFT points so far, 8 runs (81 atoms): 298 to 549 s each on 8 vCPUs (AMD EPYC, Intel Xeon).", "PBEsol points that settle a minimum, and its search for lower states, in the DFT code, 5 runs (81 atoms): 280 to 391 s each on 16 vCPUs (AMD EPYC, Intel Xeon).", "PBEsol points that settle a saddle, and its search for lower states, in the DFT code, 7 runs (81 atoms): 359 to 641 s each on 16 vCPUs (AMD EPYC, Intel Xeon).", "PBEsol single point of a clean slab, with the search for lower states, in the DFT code (80 atoms): 478 s on 16 vCPUs (AMD EPYC).", "PBEsol states of a free atom in the DFT code (1 atoms): 15 s on 8 vCPUs (AMD EPYC).", "PBEsol single points for the adatom's vibrations in the DFT code, 6 runs (81 atoms): 152 to 350 s each on 16 vCPUs (AMD EPYC, Intel Xeon).", "r²SCAN+rVV10 single point of a clean slab, with the search for lower states, in the DFT code (80 atoms): 519 s on 16 vCPUs (AMD EPYC).", "r²SCAN+rVV10 states of a free atom in the DFT code (1 atoms): 35 s on 8 vCPUs (AMD EPYC).", "r²SCAN+rVV10 points that settle a minimum, and its search for lower states, in the DFT code, 3 runs (81 atoms): 744 to 1,029 s each on 16 vCPUs (AMD EPYC).", "r²SCAN+rVV10 points that settle a saddle, and its search for lower states, in the DFT code, 6 runs (81 atoms): 927 to 1,605 s each on 16 vCPUs (AMD EPYC, Intel Xeon).", "r²SCAN+rVV10 points that settle a saddle, and its search for lower states, in the DFT code, 2 runs (81 atoms): 84 to 89 s each on one H100.", "RPBE relaxation of a bulk metal in the DFT code (1 atoms): 8 s on 8 vCPUs (AMD EPYC).", "RPBE relaxation of a clean slab, 2 runs (80 atoms): 137 to 907 s each on 16 vCPUs (AMD EPYC, Intel Xeon).", "RPBE single point of a clean slab, with the search for lower states, in the DFT code (80 atoms): 410 s on 16 vCPUs (AMD EPYC).", "RPBE states of a free atom in the DFT code (1 atoms): 13 s on 8 vCPUs (AMD EPYC).", "RPBE points that settle a minimum, and its search for lower states, in the DFT code, 3 runs (81 atoms): 345 to 960 s each on 16 vCPUs (AMD EPYC, Intel Xeon).", "RPBE points that settle a saddle, and its search for lower states, in the DFT code, 6 runs (81 atoms): 396 to 831 s each on 16 vCPUs (AMD EPYC, Intel Xeon).", "RPBE points that settle a saddle, and its search for lower states, in the DFT code, 2 runs (81 atoms): 43 to 68 s each on one H100.", "PBEsol points that settle a saddle, and its search for lower states, in the DFT code (81 atoms): 39 s on one H100.", "r²SCAN+rVV10 points that settle a minimum, and its search for lower states, in the DFT code, 2 runs (81 atoms): 58 to 62 s each on one H100.", "RPBE points that settle a minimum, and its search for lower states, in the DFT code, 2 runs (81 atoms): 36 to 41 s each on one H100."]}